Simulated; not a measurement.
{"formula": "CuGaSe2", "space_group": "P3m1", "property": "plasma frequency and Fermi velocity", "method": {"name": "r²SCAN", "program": "The DFT code and BoltzTraP2 26.3.1", "known_error": "In our tests on 28 metals, its plasma frequencies missed the measured ones by 13% in the median and were mostly too high, most of all in the magnets Fe and FeSn, at 1.7 and 2.6 times the measured."}, "notes": ["The sums over the Fermi surface are at 300 K, without spin–orbit coupling. The plasma frequency is Drude's, unscreened. All electrons are taken to have one mean free path λ, which isn't calculated. Correlations that make electrons heavier are left out.", "The remaining notes are on the crystal's structure and ground state.", "r²SCAN puts Cu's and Ag's filled d levels too high, so such a compound's gap is typically 0.6 to 1.1 eV too narrow, and can close."], "caution": "Some of these results are doubtful; see the notes after them.", "structure": {"cell": {"a": 3.965, "c": 6.497}, "sites": [["Cu", "1a", 0, 0, 0], ["Ga", "1b", "1/3", "2/3", 0.4552], ["Se", "1a", 0, 0, 0.621], ["Se", "1b", "1/3", "2/3", 0.0953]], "relaxed_in": "r²SCAN", "starting_structure": "a calculated one from the Alexandria database"}, "values": {"plasma_frequency_eV": 1.09, "rms_fermi_velocity_1e5_m_per_s": 2.64, "resistivity_times_mean_free_path_1e-16_ohm_m2": 127, "lowest_plasma_frequency_eV": 0.87, "highest_plasma_frequency_eV": 1.18, "resistivity_times_mean_free_path_along_best_axis_1e-16_ohm_m2": 107, "resistivity_times_mean_free_path_along_worst_axis_1e-16_ohm_m2": 204}, "ground_state": {"method": "r²SCAN", "program": "dft", "energy_above_hull_meV_per_atom": 92, "magnetic_order": "none"}, "notes_on_the_results": {"notes": ["The plasma frequency is 1.18 eV in the ab plane and 0.87 along c, with a root mean square of 1.09. On their own k-mesh, these sums have 0.14 states per eV and atom at the Fermi level.", "The resistivity times λ is 107 × 10⁻¹⁶ Ω m² in the ab plane and 204 along c, with a harmonic mean of 127.", "These figures aren't quite converged: between the two densest k-meshes that were used, the lowest, the middle and the highest plasma frequency differ by 0.05, 0.04 and 0.04 eV, and their root mean square by 4%.", "A check of the slopes at some points suggests that the interpolation makes the plasma frequency about 5% too low.", "In this method it has few carriers, whose number rests on a slight overlap of the bands, so these figures are only rough.", "The remaining notes are on the crystal's structure and ground state.", "The crystal lies 92 meV per atom above another structure of this formula, a measured one (COD 1563485) in space group I-42d."]}, "run_times": {"this_property": ["r²SCAN single point with band energies, 7 runs (4 atoms, 600 k-points): from 16 s (bands at 101 k-points) to 24 s (bands at 320 k-points) on 4 vCPUs (AMD EPYC), summing to 2.5 min.", "r²SCAN single point with band energies, 10 runs (4 atoms, 600 k-points): from 9 s (bands at 712 k-points) to 38 s (bands at 2,674 k-points) on 16 vCPUs (AMD EPYC), summing to 4.8 min.", "BoltzTraP2, band interpolation and Boltzmann transport, 4 runs (4 atoms, 3 bands): from 3 s (101 irreducible k-points) to 20 s (1,939 irreducible k-points) on 4 vCPUs, summing to 31 s.", "BoltzTraP2, band interpolation and Boltzmann transport, 2 runs (4 atoms, 3 bands): 2.2 min (5,516 irreducible k-points) and 21 min (16,048 irreducible k-points) on 32 vCPUs.", "Together these used 14 vCPU-hours."]}}